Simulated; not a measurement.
{"formula": "Na2ZnSn2S6", "space_group": "Fdd2", "property": "an insulator's quasiparticle gap, as photoemission measures it", "method": {"name": "a repeat of G₀W₀, starting from the crystal as relaxed in r²SCAN+rVV10", "program": "VASP 6.6.1", "settings": {"start": "r²SCAN"}, "as_run": ["G₀W₀ was repeated only on a coarser k-mesh and with the smaller bases, with no estimate of the repeat's own error. The corrections for finer meshes and for the largest basis are our DFT code's in both results, and are unchecked."], "by_quantity": ["band gap, least direct gap: G₀W₀ from r²SCAN"], "the_first_calculation_in_general": "One step of many-body perturbation theory corrects a starting functional's band edges for screened exchange and correlation. Excitons, phonons and spin–orbit coupling, which usually lower absorption edges, are left out. Started from r²SCAN it averaged 0.1 eV above 24 simple solids' measured gaps, and started from HSE06 0.3, scattering by 0.2. From r²SCAN, shallow filled d levels left gaps too narrow, by 1.4 eV in CuCl and 0.5 in ZnO, probably partly because our basis is incomplete. Our DFT code calculates the quasiparticle levels. Our own scripts extrapolate them in plane waves and k-points, interpolate the corrections onto the crystal's denser bands, and for heavy atoms may estimate spin–orbit coupling from its effect in r²SCAN."}, "notes": ["VASP repeated G₀W₀ from r²SCAN on the ground state's structure, with its own PAW files, on 3 k-points. VASP also repeated the runs that extrapolate the basis, up to a cutoff of 165 eV in the screening, on a coarse mesh. The corrections for finer meshes and higher cutoffs are our DFT code's."], "caution": "Some of these results are doubtful; see the notes after them.", "structure": {"cell": {"a": 13.008, "b": 23.448, "c": 7.241}, "sites": [["Na", "16b", 0.0785, 0.2005, 0], ["Zn", "8a", 0, 0, 0.2376], ["Sn", "16b", 0.1225, 0.1111, 0.5143], ["S", "16b", 0.0372, 0.4208, 0.5545], ["S", "16b", 0.0547, 0.3629, 0.0762], ["S", "16b", 0.1044, 0.2648, 0.6724]], "relaxed_in": "r²SCAN+rVV10", "starting_structure": "a measured one from the Crystallography Open Database"}, "values": {"band_gap_by_G₀W₀_from_r²SCAN_in_eV": 3.43, "least_direct_gap_by_G₀W₀_from_r²SCAN_in_eV": 3.43, "excess_of_the_least_direct_gap_over_the_band_gap_by_G₀W₀_from_r²SCAN_in_eV": 0}, "notes_on_the_results": {"notes": ["Band gap by G₀W₀: 3.43 eV with VASP's runs in place of those of our DFT code, against 3.41 from our DFT code alone.", "G₀W₀ was repeated only on a coarser k-mesh and with the smaller bases, with no estimate of the repeat's own error. The corrections for finer meshes and for the largest basis are our DFT code's in both results, and are unchecked."]}, "run_times": {"this_calculation": ["VASP, G₀W₀@r²SCAN quasiparticle energies with their ground state (22 atoms, 3 k-points, 1,376 bands, 100 eV screening cutoff): 38 min on 16 vCPUs (AMD EPYC).", "VASP, G₀W₀@r²SCAN quasiparticle energies with their ground state, 2 runs (22 atoms, 3 k-points): 24 min (1,440 bands, 105 eV screening cutoff) and 35 min (2,760 bands, 165 eV screening cutoff) on 60 vCPUs.", "Together these used 69 vCPU-hours."]}}